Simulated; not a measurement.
{"formula": "NaNiO2", "space_group": "C2/m", "property": "the elastic constants, and the bulk, shear and Young's moduli, in HSE06", "method": {"name": "small strains in HSE06, starting from the crystal as relaxed in HSE06", "program": "dft", "run_in": "HSE06", "as_run": ["The DFT code strained the relaxed crystal in HSE06. Its stresses aren't corrected for its coarse k-mesh, since we make no such correction for a magnetic insulator."], "by_quantity": ["bulk modulus: HSE06, Hill's mean"], "in_general": "The crystal is relaxed in HSE06, with D3 dispersion if its ground state is in HSE06+D3 or has layers, chains or molecules, and strained slightly along each independent direction, in its magnetic order. Each cell's atoms are relaxed on a coarse k-mesh, and r²SCAN's change of stress on a fine one corrects for that, except in magnetic, correlated or nearly gapless insulators. The moduli are Hill's means at 0 K. The DFT code relaxes the crystal and each strained cell's atoms, and gives the stresses. Our own scripts combine them and fit the constants."}, "notes": ["The DFT code strained the relaxed crystal in HSE06. Its stresses aren't corrected for its coarse k-mesh, since we make no such correction for a magnetic insulator."], "structure": {"cell": {"a": 5.344, "b": 2.805, "c": 5.593, "beta": 110.97}, "sites": [["Na", "2a", 0, 0, 0], ["Ni", "2d", 0, 0.5, 0.5], ["O", "4i", 0.2106, 0, 0.695]], "relaxed_in": "HSE06", "starting_structure": "a measured one from the Crystallography Open Database"}, "values": {"bulk_modulus_in_HSE06_in_GPa": 127, "shear_modulus_in_HSE06_in_GPa": 84, "Young's_modulus_in_HSE06_in_GPa": 206}, "notes_on_the_results": {"notes": ["Elastic constants in GPa (atoms relaxed under strains of about 1%, x along a and y in the plane of a and b): C₁₁ = 212, C₁₂ = 72.1, C₁₃ = 54.1, C₂₂ = 369, C₂₃ = 67.3, C₃₃ = 222, C₄₄ = 68.8, C₅₅ = 69.5, C₆₆ = 95.1, C₁₅ = 4.5, C₂₅ = 20.7, C₃₅ = 11.0, C₄₆ = 20.9.", "A polycrystal, by Hill's mean: bulk modulus 127 GPa, shear modulus 83.6 GPa, Young's modulus 206 GPa, Poisson's ratio 0.23."]}, "run_times": {"this_calculation": ["HSE06 relaxation in a fixed cell for the elastic constants, 9 runs (16 atoms, 48 k-points, spin-polarised): from 32 s (3 steps) to 91 s (5 steps) on 16 vCPUs, summing to 8.5 min."]}}